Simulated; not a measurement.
{"formula": "CsGdCdSe3", "space_group": "Cmcm", "property": "altermagnetism and spin splitting", "method": {"name": "r²SCAN+rVV10", "program": "dft", "known_error": "Its classing of a given order agreed with a second analysis for all 137 antiferromagnets in our tests, so it is as sure as the calculated order and structure."}, "notes": ["The remaining notes are on the crystal's structure and ground state.", "The gap in r²SCAN+rVV10 is typically 20 to 30% too narrow, by our tests.", "r²SCAN+rVV10 can choose the wrong magnetic order, or give one to a crystal that really has none."], "structure": {"cell": {"a": 4.281, "b": 15.797, "c": 11.156}, "sites": [["Cs", "4c", 0, 0.2571, 0.25], ["Gd", "4a", 0, 0, 0], ["Cd", "4c", 0, 0.5423, 0.25], ["Se", "4c", 0, 0.9403, 0.25], ["Se", "8f", 0, 0.3782, 0.5463]], "relaxed_in": "r²SCAN+rVV10", "starting_structure": "a measured one from the Crystallography Open Database"}, "values": {"is_altermagnet": false, "largest_spin_moment_within_a_sphere_μB": 6.99, "best_other_order_less_best_altermagnet_meV_per_magnetic_atom": -1.3}, "ground_state": {"method": "r²SCAN+rVV10", "program": "dft", "energy_above_hull_meV_per_atom": 0, "magnetic_order": "antiferromagnetic"}, "notes_on_the_results": {"notes": ["In the calculated order, spins are opposed in all of the Gd–Gd pairs at 4.28 Å and in all at 5.58 Å. The real crystal's pattern can be another.", "It isn't an altermagnet, since a translation takes one spin's atoms to the other's, which makes the two spins' bands the same at every k-point. Of the orders that were searched, the best altermagnet lies 1.3 meV per Gd higher. That compares the best order of each sort on the structure and k-points of the search's rougher runs, and so leaves out what each gains by relaxing."]}}